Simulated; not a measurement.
{"formula": "BaHgSe2", "space_group": "Pmc2_1", "property": "infrared spectrum", "method": {"name": "r²SCAN+rVV10, from the harmonic vibrations at Γ and the Born charges, with the response to a field in r²SCAN", "program": "dft", "known_error": "In our tests of r²SCAN on 200 measured infrared and Raman lines of 41 crystals, half of the frequencies were within 1.6% and nine in ten within 7%, soft ones worst, but no intensity was compared with a measurement."}, "notes": ["By symmetry, the optical modes are 8A2, seen in Raman spectra alone; and 15A1 + 7B1 + 15B2, seen in both Raman and infrared spectra.", "Only a few kinds of bond are examined in naming a mode's motion, so it may also stretch others.", "The lines are at their harmonic, transverse frequencies. Stability away from Γ wasn't calculated. Intensities are areas, averaged over directions and for a mole of the formula as it's written. A relative one has the largest as 100, and is null where symmetry forbids the line. Brackets give the direction of the field that is absorbed. Only the main shares of the kinetic energy are given.", "The values leave out spin–orbit coupling.", "The remaining notes are on the crystal's structure and ground state.", "Without spin–orbit coupling, a narrow gap in r²SCAN+rVV10 of a compound of Sb, Te, Hg or Tl can be too wide as well as too narrow."], "structure": {"cell": {"a": 4.374, "b": 14.906, "c": 7.608}, "sites": [["Ba", "2a", 0, 0.1012, 0], ["Ba", "2a", 0, 0.3916, 0.3201], ["Hg", "2b", 0.5, 0.1433, 0.5066], ["Hg", "2b", 0.5, 0.3515, 0.8395], ["Se", "2a", 0, 0.2263, 0.621], ["Se", "2b", 0.5, 0.0164, 0.2755], ["Se", "2b", 0.5, 0.2603, 0.1116], ["Se", "2b", 0.5, 0.4701, 0.6113]], "relaxed_in": "r²SCAN+rVV10", "starting_structure": "a measured one from the Crystallography Open Database"}, "values": {"infrared_active_lines": 37, "strongest_line_cm-1": 120, "its_intensity_km_per_mol": 167, "total_intensity_km_per_mol": 668, "highest_polar_longitudinal_frequency_cm-1": 245, "lines": [{"frequency_cm-1": 21, "symmetry": "A2", "relative_intensity": null, "raman_active": true, "kinetic_energy": "Hg 84%, Se 15%"}, {"frequency_cm-1": 22, "symmetry": "B1 (∥ a)", "relative_intensity": 1, "raman_active": true, "kinetic_energy": "Hg 61%, Se 22%, Ba 16%"}, {"frequency_cm-1": 33, "symmetry": "B1 (∥ a)", "relative_intensity": 2, "raman_active": true, "kinetic_energy": "Hg 54%, Ba 24%, Se 22%"}, {"frequency_cm-1": 33, "symmetry": "A1 (∥ c)", "relative_intensity": 0, "raman_active": true, "kinetic_energy": "Hg 64%, Ba 21%, Se 16%"}, {"frequency_cm-1": 34, "symmetry": "A2", "relative_intensity": null, "raman_active": true, "kinetic_energy": "Hg 92%"}, {"frequency_cm-1": 40, "symmetry": "B2 (∥ b)", "relative_intensity": 0, "raman_active": true, "kinetic_energy": "Hg 78%"}, {"frequency_cm-1": 41, "symmetry": "A1 (∥ c)", "relative_intensity": 1, "raman_active": true, "kinetic_energy": "Hg 63%, Ba 22%"}, {"frequency_cm-1": 42, "symmetry": "B2 (∥ b)", "relative_intensity": 0, "raman_active": true, "kinetic_energy": "Hg 61%, Se 25%"}, {"frequency_cm-1": 43, "symmetry": "A1 (∥ c)", "relative_intensity": 0, "raman_active": true, "kinetic_energy": "Hg 63%, Se 20%, Ba 17%"}, {"frequency_cm-1": 47, "symmetry": "B2 (∥ b)", "relative_intensity": 3, "raman_active": true, "kinetic_energy": "Hg 79%"}, {"frequency_cm-1": 50, "symmetry": "B1 (∥ a)", "relative_intensity": 0, "raman_active": true, "kinetic_energy": "Ba 52%, Hg 25%, Se 23%"}, {"frequency_cm-1": 52, "symmetry": "B2 (∥ b)", "relative_intensity": 3, "raman_active": true, "kinetic_energy": "Hg 43%, Ba 29%, Se 28%"}, {"frequency_cm-1": 54, "symmetry": "A1 (∥ c)", "relative_intensity": 5, "raman_active": true, "kinetic_energy": "Hg 39%, Ba 32%, Se 29%"}, {"frequency_cm-1": 63, "symmetry": "A2", "relative_intensity": null, "raman_active": true, "kinetic_energy": "Ba 68%, Se 27%"}, {"frequency_cm-1": 64, "symmetry": "A1 (∥ c)", "relative_intensity": 0, "raman_active": true, "kinetic_energy": "Ba 62%, Se 27%"}, {"frequency_cm-1": 65, "symmetry": "A1 (∥ c)", "relative_intensity": 0, "raman_active": true, "kinetic_energy": "Ba 42%, Hg 32%, Se 26%"}, {"frequency_cm-1": 71, "symmetry": "B2 (∥ b)", "relative_intensity": 0, "raman_active": true, "kinetic_energy": "Ba 77%, Se 21%"}, {"frequency_cm-1": 81, "symmetry": "A2", "relative_intensity": null, "raman_active": true, "kinetic_energy": "Ba 92%"}, {"frequency_cm-1": 84, "symmetry": "B2 (∥ b)", "relative_intensity": 1, "raman_active": true, "kinetic_energy": "Ba 58%, Se 29%"}, {"frequency_cm-1": 92, "symmetry": "A2", "relative_intensity": null, "raman_active": true, "kinetic_energy": "Se 96%"}, {"frequency_cm-1": 95, "symmetry": "B2 (∥ b)", "relative_intensity": 13, "raman_active": true, "kinetic_energy": "Ba 83%, Se 15%"}, {"frequency_cm-1": 95, "symmetry": "A1 (∥ c)", "relative_intensity": 12, "raman_active": true, "kinetic_energy": "Ba 75%, Se 22%"}, {"frequency_cm-1": 96, "symmetry": "B1 (∥ a)", "relative_intensity": 2, "raman_active": true, "kinetic_energy": "Se 97%"}, {"frequency_cm-1": 99, "symmetry": "A2", "relative_intensity": null, "raman_active": true, "kinetic_energy": "Se 93%"}, {"frequency_cm-1": 102, "symmetry": "A1 (∥ c)", "relative_intensity": 1, "raman_active": true, "kinetic_energy": "Se 81%, Ba 15%"}, {"frequency_cm-1": 110, "symmetry": "B2 (∥ b)", "relative_intensity": 2, "raman_active": true, "kinetic_energy": "Se 68%, Ba 31%"}, {"frequency_cm-1": 112, "symmetry": "A2", "relative_intensity": null, "raman_active": true, "kinetic_energy": "Se 67%, Ba 31%"}, {"frequency_cm-1": 117, "symmetry": "A1 (∥ c)", "relative_intensity": 33, "raman_active": true, "kinetic_energy": "Se 72%, Ba 22%"}, {"frequency_cm-1": 119, "symmetry": "B1 (∥ a)", "relative_intensity": 42, "raman_active": true, "kinetic_energy": "Se 66%, Ba 32%"}, {"frequency_cm-1": 119, "symmetry": "B2 (∥ b)", "relative_intensity": 58, "raman_active": true, "kinetic_energy": "Se 64%, Ba 24%"}, {"frequency_cm-1": 120, "symmetry": "B1 (∥ a)", "relative_intensity": 100, "raman_active": true, "kinetic_energy": "Se 61%, Ba 33%", "motion": "stretches Hg–Se"}, {"frequency_cm-1": 131, "symmetry": "B2 (∥ b)", "relative_intensity": 4, "raman_active": true, "kinetic_energy": "Se 93%"}, {"frequency_cm-1": 132, "symmetry": "A1 (∥ c)", "relative_intensity": 8, "raman_active": true, "kinetic_energy": "Se 77%, Ba 19%"}, {"frequency_cm-1": 134, "symmetry": "A2", "relative_intensity": null, "raman_active": true, "kinetic_energy": "Se 85%", "motion": "stretches Hg–Se"}, {"frequency_cm-1": 136, "symmetry": "A1 (∥ c)", "relative_intensity": 31, "raman_active": true, "kinetic_energy": "Se 76%, Ba 21%"}, {"frequency_cm-1": 137, "symmetry": "B1 (∥ a)", "relative_intensity": 2, "raman_active": true, "kinetic_energy": "Se 76%", "motion": "stretches Hg–Se"}, {"frequency_cm-1": 137, "symmetry": "B2 (∥ b)", "relative_intensity": 6, "raman_active": true, "kinetic_energy": "Se 79%"}, {"frequency_cm-1": 142, "symmetry": "A1 (∥ c)", "relative_intensity": 0, "raman_active": true, "kinetic_energy": "Se 79%, Ba 19%"}, {"frequency_cm-1": 152, "symmetry": "B2 (∥ b)", "relative_intensity": 12, "raman_active": true, "kinetic_energy": "Se 78%, Ba 19%"}, {"frequency_cm-1": 169, "symmetry": "A1 (∥ c)", "relative_intensity": 15, "raman_active": true, "kinetic_energy": "Se 70%, Hg 28%", "motion": "stretches Hg–Se"}, {"frequency_cm-1": 182, "symmetry": "A1 (∥ c)", "relative_intensity": 0, "raman_active": true, "kinetic_energy": "Se 99%", "motion": "stretches Hg–Se"}, {"frequency_cm-1": 189, "symmetry": "B2 (∥ b)", "relative_intensity": 9, "raman_active": true, "kinetic_energy": "Se 82%, Hg 17%", "motion": "stretches Hg–Se"}, {"frequency_cm-1": 193, "symmetry": "B2 (∥ b)", "relative_intensity": 0, "raman_active": true, "kinetic_energy": "Se 99%", "motion": "stretches Hg–Se"}, {"frequency_cm-1": 240, "symmetry": "A1 (∥ c)", "relative_intensity": 19, "raman_active": true, "kinetic_energy": "Se 59%, Hg 40%", "motion": "stretches Hg–Se"}, {"frequency_cm-1": 240, "symmetry": "B2 (∥ b)", "relative_intensity": 12, "raman_active": true, "kinetic_energy": "Se 60%, Hg 40%", "motion": "stretches Hg–Se"}]}, "ground_state": {"method": "r²SCAN+rVV10", "program": "dft", "energy_above_hull_meV_per_atom": 0, "magnetic_order": "none"}, "notes_on_the_results": {"notes": ["The Born charges, as means over directions and each element's atoms, are 2.62 for Ba, 2.11 for Hg and −2.37 for Se. A line's dipole needn't follow from the mean Born charges, since their principal values run from 0.95 to 3.39 for Hg and from −3.98 to −1.76 for Se."]}, "run_times": {"this_property": ["r²SCAN+rVV10 finite-difference Γ-point phonons with their ground state (16 atoms, 60 k-points): 6.8 min on 16 vCPUs (Intel Xeon).", "r²SCAN DFPT permittivity and Born charges with their ground state (16 atoms, 60 k-points, 180-point k-mesh for the density and further k-points of its own for the field's response): 4.8 min on 16 vCPUs (Intel Xeon).", "Together these used 3.1 vCPU-hours."]}}